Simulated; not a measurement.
{"formula": "GaAlAs2", "space_group": "R3m", "property": "core-level binding energy in X-ray photoemission", "of": {"line": "As 3d5/2"}, "method": {"name": "HSE06 without the valence electrons' spin–orbit coupling, with a core electron taken out of one atom in a supercell of 48 atoms, and the valence electrons relaxed (ΔSCF)", "program": "dft", "known_error": "In our tests without moments, this calculation in HSE06 put 15 measured lines of elements past Ti too low by 0.4 to 2.8 eV, so only differences between one element's crystals should be set against measurements."}, "notes": ["The hole leaves the supercell charged. The DFT code adds 0.20 eV for its periodic images, with the electrons' permittivity of 9.7 to 9.9 that it gives in r²SCAN.", "Counted from the valence band's top, an energy tells as much of that top as of the atom's charge, and a spectrum that is counted from the Fermi level would lie higher.", "The sites of As are numbered as the structure lists them, and a value without a site is the mean over its atoms.", "The energies are the calculation's own, with no measured line to set their scale. In the supercell, the DFT code's search for a lower state of the electrons was off. Satellites, vibrations and surfaces are left out.", "The remaining notes are on the crystal's structure and ground state.", "The gap in r²SCAN is typically 20 to 30% too narrow, by our tests."], "values": {"binding_energy_from_the_valence_band_top_eV": 39.83, "binding_energy_from_the_valence_band_top_by_site_eV": {"As1": 39.81, "As2": 39.85}, "counted_from": "the valence band's top"}, "structure": {"cell": {"a": 4.012, "c": 19.652}, "sites": [["Ga", "3a", 0, 0, 0], ["Al", "3a", 0, 0, 0.4995], ["As", "3a", 0, 0, 0.125], ["As", "3a", 0, 0, 0.6247]], "relaxed_in": "r²SCAN", "starting_structure": "a calculated one from the Materials Project"}, "ground_state": {"method": "r²SCAN", "program": "dft", "energy_above_hull_meV_per_atom": 3, "magnetic_order": "none"}, "notes_on_the_results": {"notes": ["The same calculation in plain r²SCAN gives a mean of 40.93 eV. Part of that difference is the core's own, and alike in all of the element's crystals."]}, "run_times": {"this_property": ["HSE06 single point (4 atoms, 96 k-points): 16 s on 16 vCPUs (AMD EPYC).", "r²SCAN DFPT permittivity and Born charges with their ground state (4 atoms, 196 k-points, 1,323-point k-mesh for the density and further k-points of its own for the field's response): 60 s on 4 vCPUs (AMD EPYC).", "pydefect, image-charge correction: 2 s on 4 vCPUs (AMD EPYC).", "HSE06 ΔSCF core-level binding energy from a ground state and a spin-polarised core-hole run, 2 runs (48 atoms, 8 k-points): 23 to 32 min each on 32 vCPUs.", "r²SCAN single point (4 atoms, 96 k-points): 9 s on 4 vCPUs (AMD EPYC).", "r²SCAN ΔSCF core-level binding energy from a ground state and a spin-polarised core-hole run, 2 runs (48 atoms, 8 k-points): 97 s to 1.9 min each on 16 vCPUs (AMD EPYC).", "Together these used 30 vCPU-hours."]}}